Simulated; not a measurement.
{"formula": "BaMg5Bi4", "space_group": "P-3m1", "property": "lattice thermal conductivity", "of": {"temperature_K": 300}, "method": {"name": "the phonons' Boltzmann equation with three-phonon, four-phonon and isotope scattering, and wave-like tunnelling between branches, on forces from r²SCAN+rVV10", "program": "The DFT code, phono3py 4.13 and FourPhonon 1.3, with our own scripts for the force constants", "known_error": "In our test of r²SCAN near 300 K on 7 crystals with such strongly damped phonons, it was typically a factor of 1.4 from the measured value, and mostly too low."}, "notes": ["Ba and Mg are ordered here on sites with like surroundings, over which a real sample may mix them at random. The conductivity is the ordered model's. Scattering by disorder is left out, so the disordered alloy's may be several times lower, above all where it mixes unlike masses.", "The conductivity is a mean over directions, for the perfect lattice as it is at 0 K, whether or not that survives to this temperature.", "The force constants were fitted to the forces in 96 randomly displaced supercells, with Born charges found by perturbation theory with r²SCAN.", "The strongest bonds set the cubic forces' share, which says little of a loosely held atom.", "The carriers' medians are weighted by the heat that each mode carries, and that of the free path needn't be the product of the other two. These medians follow whichever modes still carry the heat, so more scattering can raise them.", "Branches are counted from the lowest at each wavevector.", "The phonons' mesh has 845 wavevectors, and a listed mode's share of the heat is that of all its equivalent wavevectors together. The modes nearest Γ also stand for the longer waves that the mesh misses, so their shares, and those of the lowest frequencies, depend on the mesh.", "Tunnelling between branches is in the conductivity, and is left out of the shares of the heat and of the medians.", "An element's sites are numbered in the order in which the structure lists them.", "Wavevectors q are in the reciprocal axes of the conventional cell.", "The vibrations are calculated without spin–orbit coupling, which can shift them with such heavy atoms.", "The remaining notes are on the crystal's structure and ground state.", "Without spin–orbit coupling, the gap in r²SCAN+rVV10 of a compound of Pb, Bi or Po can be far wider than the real one, as it is in PbTe and Bi₂Te₃.", "With spin–orbit coupling a gap in r²SCAN+rVV10 is usually too narrow, so it needn't be nearer the real one than the gap without."], "caution": "Some of these results are doubtful; see the notes after them.", "structure": {"cell": {"a": 4.756, "c": 15.643}, "sites": [["Ba", "1a", 0, 0, 0], ["Mg", "1b", 0, 0, 0.5], ["Mg", "2d", "1/3", "2/3", 0.2048], ["Mg", "2d", "1/3", "2/3", 0.67], ["Bi", "2d", "1/3", "2/3", 0.3962], ["Bi", "2d", "1/3", "2/3", 0.8581]], "relaxed_in": "r²SCAN+rVV10", "starting_structure": "a calculated one, made by putting other elements into a structure from the Materials Project or the Crystallography Open Database and relaxing it with the learned potential PET-OMat"}, "values": {"conductivity_W_per_m_K": 1.2, "conductivity_by_axis_W_per_m_K": {"a": 1.1, "b": 1.1, "c": 1.2}, "isotopically_pure_conductivity_W_per_m_K": 1.2, "conductivity_in_100_nm_grains_W_per_m_K": 0.92, "conductivity_by_axis_within_one_100_nm_grain_W_per_m_K": {"a": 0.97, "b": 0.97, "c": 0.81}, "frequency_below_which_heat_is_carried_in_100_nm_grains_cm-1": {"50%": 44, "90%": 92}, "percent_of_heat_by_the_lowest_three_branches_in_100_nm_grains": 42, "lattice_thermal_diffusivity_mm2_per_s": 0.91, "isochoric_heat_capacity_MJ_per_m3_K": 1.3, "heat_carriers": {"median_free_path_nm": 8.7, "median_speed_km_per_s": 1.4, "median_lifetime_ps": 6.6, "percent_of_heat_capacity_that_carries_half_the_heat": 2.5}, "frequency_below_which_heat_is_carried_cm-1": {"50%": 38, "90%": 82}, "percent_of_heat_by_frequency_cm-1": {"0 to 20": 23, "20 to 40": 29, "40 to 60": 27, "60 to 80": 11, "80 to 100": 4, "100 to 120": 0, "120 to 140": 0, "140 to 160": 0, "160 to 180": 0, "180 to 200": 3, "over 200": 3}, "percent_of_heat_by_branch": {"1": 14, "2": 20, "3": 19, "4": 7, "5": 8, "6": 5, "7 to 30": 27}, "modes_that_carry_the_most_heat": [{"branch": 3, "at": "q = (0, 0, 1/5)", "equivalent_wavevectors": 2, "frequency_cm-1": 14, "speed_km_per_s": 3.4, "lifetime_ps": 150, "percent_of_heat": 6.8}, {"branch": 2, "at": "q = (1/13, 0, 1/5)", "equivalent_wavevectors": 6, "frequency_cm-1": 14, "speed_km_per_s": 1.8, "lifetime_ps": 140, "percent_of_heat": 6.4}, {"branch": 1, "at": "q = (1/13, 0, 1/5)", "equivalent_wavevectors": 6, "frequency_cm-1": 13, "speed_km_per_s": 1.6, "lifetime_ps": 140, "percent_of_heat": 5.5}, {"branch": 2, "at": "q = (0, 1/13, 2/5)", "equivalent_wavevectors": 6, "frequency_cm-1": 20, "speed_km_per_s": 1.8, "lifetime_ps": 81, "percent_of_heat": 2.9}, {"branch": 3, "at": "q = (1/13, 0, 0)", "equivalent_wavevectors": 6, "frequency_cm-1": 20, "speed_km_per_s": 3.2, "lifetime_ps": 14, "percent_of_heat": 2.6}, {"branch": 3, "at": "q = (0, 1/13, 1/5)", "equivalent_wavevectors": 6, "frequency_cm-1": 24, "speed_km_per_s": 3.0, "lifetime_ps": 12, "percent_of_heat": 1.7}, {"branch": 5, "at": "q = (0, 0, 2/5)", "equivalent_wavevectors": 2, "frequency_cm-1": 28, "speed_km_per_s": 3.2, "lifetime_ps": 35, "percent_of_heat": 1.3}, {"branch": 3, "at": "q = (1/13, 1/13, 2/5)", "equivalent_wavevectors": 12, "frequency_cm-1": 29, "speed_km_per_s": 1.4, "lifetime_ps": 29, "percent_of_heat": 1.1}], "heat_capacity_weighted_anharmonic_linewidth_percent_of_frequency": 5.3, "cubic_forces_at_classical_thermal_displacements_percent_of_harmonic": 24, "four_phonon_percent_of_heat_carrying_phonons_scattering": 14, "tunnelling_percent_of_conductivity": 11}, "ground_state": {"method": "r²SCAN+rVV10", "program": "dft", "energy_above_hull_meV_per_atom": 7, "magnetic_order": "none"}, "notes_on_the_results": {"notes": ["The conductivity would be 15% higher without four-phonon scattering, and unchanged in the relaxation-time approximation.", "Our own correction for the longest sound waves, which phono3py's mesh samples poorly, gives 8% of the conductivity.", "The grains' walls are taken to scatter every phonon. The conductivity in grains includes 0.14 W/(m K) of tunnelling, which was calculated again with the walls' scattering added to the modes' widths. The values by axis within one grain include tunnelling.", "Tunnelling isn't calculated again for the mean values without four-phonon scattering and with one isotope of each element, but is held at 0.13 W/(m K).", "By the fitted force constants, the lowest optical mode at Γ is 35 cm⁻¹, moving the atoms mostly perpendicular to c, with 91% of its kinetic energy on Bi (65% on Bi1 and 26% on Bi2); and the lowest mode of the waves that double the cell, at A, is 15 cm⁻¹, moving the atoms mostly perpendicular to c, with 75% of its kinetic energy on Bi (52% on Bi2 and 22% on Bi1) and 17% on Ba. Under 40 cm⁻¹ the fit can be off by tens of cm⁻¹, and can hide a weak instability. A mode can be low because its atoms are heavy, so these shares needn't show which atom is held most loosely.", "At 300 K its phonons are strongly damped. Heat then also shifts their frequencies, which is left out, and can change the value by a third or more.", "A separate calculation of its harmonic spectrum, by frozen waves, found no imaginary mode at its own wavevectors."]}, "run_times": {"this_property": ["Drawing of randomly displaced supercells: 1 s on 4 vCPUs (AMD EPYC).", "r²SCAN+rVV10 single point, 98 runs: from 8 s (40 atoms, 4 k-points) to 36 s (50 atoms, 20 k-points) on 16 vCPUs, summing to 19 min.", "r²SCAN+rVV10 single point, 2 runs (30 atoms, 4 k-points): 18 s each on 4 vCPUs (AMD EPYC).", "r²SCAN DFPT permittivity and Born charges with their ground state (10 atoms, 144 k-points, 1,125-point k-mesh for the density and further k-points of its own for the field's response): 2.3 min on 16 vCPUs (AMD EPYC).", "phono3py and FourPhonon, phonon Boltzmann transport with three-phonon scattering and randomly sampled four-phonon processes, after a fit of force constants to given forces (10 atoms, 845 three-phonon q-points): 4.7 min on 16 vCPUs (AMD EPYC).", "Together these used 7.0 vCPU-hours."]}}